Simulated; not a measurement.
{"series": "Selective deposition: each precursor on Si(100)-(2×1), with one H on each dimer atom", "what_changes": "the precursor", "about": "These values are gathered from the members' own records, and the series may have further members that aren't given here. A pair of members is compared in the methods that have both. The methods disagree on it if two put it in opposite orders, each by more than any stated margin, and it's otherwise too close to tell if one is within that margin. Signs are counted likewise. A percentage is null where the mean size is within the margin. Agreement between methods doesn't show that they're right.", "quantities": [{"quantity": "the whole molecule's adsorption energy, in eV", "methods_and_checks": ["Plane-wave PAW DFT on slabs in the DFT code. Learned potentials proposed the structures, r²SCAN+rVV10 converged them, and any other method is a single point on those. Energies have no zero-point terms. The fastest of the searched reactions is taken for each member, by transition-state theory at 250 °C and 10 Pa, so its sort can change along the series. No rate can exceed the gas's collisions with a site. A star marks what is bound to the surface, and an amorphous face is one small patch, whose sites may not be typical. A product can fall back until its by-product leaves, or until a further step uses it up, which is assumed to take a second. An H atom that splits off an arriving molecule on a metal is assumed not to return. This method's transition states missed our check against measurements: r²SCAN+rVV10 put 18 of 19, mostly of small molecules on silicon and metals, lower against the gas than experiments do, and was off by 0.38 eV on average (76% of their mean size, or 3.7 decades in a rate at 250 °C), and rev-vdW-DF2 by 0.30 eV (59%). A second check judged r²SCAN+rVV10's mean errors by pass marks that we fixed beforehand. Its measurements are mostly of small molecules, and its desorptions mostly of weakly bound ones, near 200 K. The 55 free-energy barriers to desorption from metals were 22% off, mostly too high, which passes, but is no better than guessing one value for all (rev-vdW-DF2 was 30% off, mostly too low, and misses). Without Au and Ag r²SCAN+rVV10's error is 32%, which would miss. The 31 on bare oxides and graphite were 18% off, which passes (rev-vdW-DF2 was 29% off, and misses). The 20 prefactors of desorption were 1.5 decades off, mostly too high, which only just passes, but is no better than guessing one value for all. The 16 free-energy barriers to a first reaction on metals were 26% off, mostly too low, which misses (rev-vdW-DF2 was 26% off, mostly too low, and misses). The 14 free-energy barriers to a layer's decomposition on metals were 51% off, mostly too high, which misses, and is no better than guessing one value for all (rev-vdW-DF2 was 50% off, and misses). The worst was four times too high, in a perfect layer that left its fragments no free site, and 3 more layers gave no value. The 10 chances that a precursor reacts at a collision were 4.2 decades off, too high in 8, which misses, and is no better than guessing one value for all (rev-vdW-DF2 was 4.0 decades off, too high in 8, and misses). About half of those references are our estimates from the dose that saturates a face, whereas the calculation is for its best site. The 12 chances that H₂ or CH₄ reacts at a collision with a metal were 1.6 decades off, too high in 12, which passes (rev-vdW-DF2 was 1.0 decades off, too high in 10, and passes). The 43 full layers' densities were 27% off, which misses. On metals the outcome was right for 42 of 43 molecules that react on heating, and 18 of 27 that leave whole, which misses. Another 5 of its slowest cases hadn't ended. No rate was checked for a precursor of Mo, Ru or Hf, on a native oxide, or for any precursor on a layer. These are calculated steps on ideal slabs, and no forecast of whether or where a film grows, even where the methods agree. A rule that we built on such steps called 22 of 50 published cases of selective deposition rightly (44%), where always saying “no selectivity” gets 25. Our H-terminated Si(100) is taken to keep all its H, but a dimer's loss of H₂ costs only 2.2 eV on average in r²SCAN+rVV10. So a hot face has some bare dimers, whose reactions are left out, and can outweigh those that are given."], "members": [{"member": "AsH₃ [arsine]", "r²SCAN+rVV10": -0.2, "rev-vdW-DF2": -0.2, "optB88-vdW": -0.26, "HSE06-D3(BJ)": -0.33, "ωB97M-V": -0.28}, {"member": "BCl₃ [boron trichloride]", "r²SCAN+rVV10": -0.26, "rev-vdW-DF2": -0.26, "optB88-vdW": -0.36, "HSE06-D3(BJ)": -0.36, "ωB97M-V": -0.32}, {"member": "B₂H₆ [diborane]", "r²SCAN+rVV10": -0.18, "rev-vdW-DF2": -0.2, "optB88-vdW": -0.27, "HSE06-D3(BJ)": -0.26, "ωB97M-V": -0.26}, {"member": "GeCl₄ [germanium tetrachloride]", "r²SCAN+rVV10": -0.32, "rev-vdW-DF2": -0.32, "optB88-vdW": -0.45, "HSE06-D3(BJ)": -0.49, "ωB97M-V": -0.44}, {"member": "Ge₂H₆ [digermane]", "r²SCAN+rVV10": -0.35, "rev-vdW-DF2": -0.35, "optB88-vdW": -0.46, "HSE06-D3(BJ)": -0.54, "ωB97M-V": -0.5}, {"member": "Hf(MeCp)₂Me(OMe) [methoxo(methyl)bis(methylcyclopentadienyl)hafnium]", "r²SCAN+rVV10": -0.67, "rev-vdW-DF2": -0.65, "optB88-vdW": -0.91, "HSE06-D3(BJ)": -0.84, "ωB97M-V": -0.85}, {"member": "Hf(MeCp)₂Me₂ [dimethylbis(methylcyclopentadienyl)hafnium]", "note": "The bound molecule comes within 2.9 Å of its periodic image, so its energy includes that contact.", "r²SCAN+rVV10": -0.57, "rev-vdW-DF2": -0.56, "optB88-vdW": -0.8, "HSE06-D3(BJ)": -0.75, "ωB97M-V": -0.74}, {"member": "Hf(NEtMe)₄ [tetrakis(ethylmethylamido)hafnium]", "r²SCAN+rVV10": -0.79, "rev-vdW-DF2": -0.76, "optB88-vdW": -1.07, "HSE06-D3(BJ)": -0.95, "ωB97M-V": -1.0}, {"member": "Hf(NO₃)₄ [tetrakis(nitrato)hafnium]", "note": "The search for poses also met a reacted state at about -3.2 eV in r²SCAN+rVV10, below the bound molecule and every product on the surface that is given. No path to it is given, so the molecule may be held more firmly than these values and rates suggest.", "r²SCAN+rVV10": -0.54, "rev-vdW-DF2": -0.48, "optB88-vdW": -0.74, "HSE06-D3(BJ)": -0.57, "ωB97M-V": -0.61}, {"member": "Hf(OiPr)₄ [tetraisopropoxohafnium]", "note": "Its cell is the wider one.", "r²SCAN+rVV10": -0.75, "optB88-vdW": -1.04, "HSE06-D3(BJ)": -0.94, "ωB97M-V": -0.92}, {"member": "HfCl₄ [hafnium tetrachloride]", "r²SCAN+rVV10": -0.46, "rev-vdW-DF2": -0.42, "optB88-vdW": -0.57, "HSE06-D3(BJ)": -0.69, "ωB97M-V": -0.58}, {"member": "HfCp(NMe₂)₃ [(cyclopentadienyl)tris(dimethylamido)hafnium]", "r²SCAN+rVV10": -0.66, "rev-vdW-DF2": -0.64, "optB88-vdW": -0.87, "HSE06-D3(BJ)": -0.81, "ωB97M-V": -0.81}, {"member": "HfCp(OMe)₃ [(cyclopentadienyl)trimethoxohafnium]", "r²SCAN+rVV10": -0.55, "rev-vdW-DF2": -0.52, "optB88-vdW": -0.72, "HSE06-D3(BJ)": -0.69, "ωB97M-V": -0.67}, {"member": "HfCpCl₃ [trichloro(cyclopentadienyl)hafnium]", "r²SCAN+rVV10": -0.47, "rev-vdW-DF2": -0.45, "optB88-vdW": -0.63, "HSE06-D3(BJ)": -0.67, "ωB97M-V": -0.61}, {"member": "HfCp₂Cl₂ [dichlorobis(cyclopentadienyl)hafnium]", "r²SCAN+rVV10": -0.55, "rev-vdW-DF2": -0.53, "HSE06-D3(BJ)": -0.75}, {"member": "HfCp₂Me₂ [bis(cyclopentadienyl)dimethylhafnium]", "r²SCAN+rVV10": -0.52, "rev-vdW-DF2": -0.51, "optB88-vdW": -0.71, "HSE06-D3(BJ)": -0.69, "ωB97M-V": -0.68}, {"member": "HfI₄ [hafnium tetraiodide]", "r²SCAN+rVV10": -0.46, "rev-vdW-DF2": -0.47, "optB88-vdW": -0.64, "HSE06-D3(BJ)": -0.84, "ωB97M-V": -0.62}, {"member": "Mo(CO)₆ [hexacarbonylmolybdenum]", "r²SCAN+rVV10": -0.41, "rev-vdW-DF2": -0.36, "optB88-vdW": -0.54, "HSE06-D3(BJ)": -0.55, "ωB97M-V": -0.51}, {"member": "Mo(C₆H₆)₂ [bis(benzene)molybdenum]", "r²SCAN+rVV10": -0.59, "rev-vdW-DF2": -0.57, "optB88-vdW": -0.74, "HSE06-D3(BJ)": -0.71}, {"member": "Mo(MeCp)(CO)₂(NO) [dicarbonyl(methylcyclopentadienyl)(nitrosyl)molybdenum]", "note": "D3's coefficients for Mo switch near these structures, by a step of about 0.10 eV for each such atom, so HSE06-D3(BJ)'s values are less sure.", "r²SCAN+rVV10": -0.57, "rev-vdW-DF2": -0.53, "HSE06-D3(BJ)": -0.7, "ωB97M-V": -0.71}, {"member": "Mo(NMe₂)₄ [tetrakis(dimethylamido)molybdenum]", "note": "In r²SCAN+rVV10 the bound molecule closes the slab's gap, so part of an electron has probably moved between them, and the binding may depend more than usual on the cell and the functional. D3's coefficients for Mo switch near these structures, by a step of about 0.11 eV for each such atom, so HSE06-D3(BJ)'s values are less sure.", "rev-vdW-DF2": -0.71, "optB88-vdW": -0.93, "HSE06-D3(BJ)": -0.85}, {"member": "Mo(NtBu)₂(NMe₂)₂ [bis(tert-butylimido)bis(dimethylamido)molybdenum]", "note": "Its cell is the wider one.", "r²SCAN+rVV10": -0.68, "rev-vdW-DF2": -0.63, "optB88-vdW": -0.89, "HSE06-D3(BJ)": -0.84, "ωB97M-V": -0.83}, {"member": "Mo(cht)(CO)₃ [tricarbonyl(cycloheptatriene)molybdenum]", "note": "The loss of its triene wasn't among the sorts that were searched, and might be faster than any that is given.", "r²SCAN+rVV10": -0.55, "rev-vdW-DF2": -0.52, "optB88-vdW": -0.71, "HSE06-D3(BJ)": -0.68, "ωB97M-V": -0.66}, {"member": "MoCl₅ [molybdenum pentachloride]", "note": "D3's coefficients for Mo switch near these structures, by a step of about 0.09 eV for each such atom, so HSE06-D3(BJ)'s values are less sure.", "r²SCAN+rVV10": -0.74, "rev-vdW-DF2": -0.72, "optB88-vdW": -0.89, "HSE06-D3(BJ)": -0.99}, {"member": "MoOCl₄ [tetrachlorooxomolybdenum]", "note": "In r²SCAN+rVV10 both the bound molecule and the face have gained spin, so an electron has probably moved between them, and the binding includes that. D3's coefficients for Mo switch near these structures, by a step of about 0.09 eV for each such atom, so HSE06-D3(BJ)'s values are less sure.", "r²SCAN+rVV10": -0.75, "rev-vdW-DF2": -0.74, "optB88-vdW": -0.92, "HSE06-D3(BJ)": -0.87}, {"member": "MoOF₄ [tetrafluorooxomolybdenum]", "note": "In r²SCAN+rVV10 the bound molecule closes the slab's gap, so part of an electron has probably moved between them, and the binding may depend more than usual on the cell and the functional. D3's coefficients for Mo switch near these structures, by a step of about 0.08 eV for each such atom, so HSE06-D3(BJ)'s values are less sure.", "r²SCAN+rVV10": -0.49, "rev-vdW-DF2": -0.4, "optB88-vdW": -0.55, "HSE06-D3(BJ)": -0.55}, {"member": "MoO₂(acac)₂ [bis(acetylacetonato)dioxomolybdenum]", "note": "Its cell is the wider one. D3's coefficients for Mo switch near these structures, by a step of about 0.11 eV for each such atom, so HSE06-D3(BJ)'s values are less sure.", "r²SCAN+rVV10": -0.78, "rev-vdW-DF2": -0.76, "optB88-vdW": -1.01, "HSE06-D3(BJ)": -1.02, "ωB97M-V": -0.94}, {"member": "MoO₂Br₂ [dibromodioxomolybdenum]", "r²SCAN+rVV10": -0.46, "rev-vdW-DF2": -0.41, "optB88-vdW": -0.56, "HSE06-D3(BJ)": -0.72}, {"member": "MoO₂Cl₂ [dichlorodioxomolybdenum]", "note": "The search for poses also met a reacted state (MoO₂Cl₂ → MoOCl₂(H)* + O*, with what it took from the face in brackets) at about -1.4 eV in r²SCAN+rVV10, below the bound molecule and every product on the surface that is given. No path to it is given, so the molecule may be held more firmly than these values and rates suggest.", "r²SCAN+rVV10": -0.44, "rev-vdW-DF2": -0.38, "optB88-vdW": -0.53, "HSE06-D3(BJ)": -0.64}, {"member": "Ni(dmap)₂ [bis(1-dimethylamino-2-propoxo)nickel]", "note": "Its cell is the wider one.", "r²SCAN+rVV10": -0.65, "rev-vdW-DF2": -0.64, "optB88-vdW": -0.88, "HSE06-D3(BJ)": -0.8}, {"member": "NiCp₂ [bis(cyclopentadienyl)nickel]", "r²SCAN+rVV10": -0.49, "rev-vdW-DF2": -0.48, "optB88-vdW": -0.65, "HSE06-D3(BJ)": -0.6}, {"member": "PCl₃ [phosphorus trichloride]", "r²SCAN+rVV10": -0.32, "rev-vdW-DF2": -0.32, "optB88-vdW": -0.43, "HSE06-D3(BJ)": -0.47, "ωB97M-V": -0.39}, {"member": "PH₂(tBu) [(tert-butyl)phosphine]", "r²SCAN+rVV10": -0.33, "rev-vdW-DF2": -0.33, "optB88-vdW": -0.45, "HSE06-D3(BJ)": -0.46, "ωB97M-V": -0.44}, {"member": "PH₃ [phosphine]", "r²SCAN+rVV10": -0.2, "rev-vdW-DF2": -0.21, "optB88-vdW": -0.26, "HSE06-D3(BJ)": -0.31, "ωB97M-V": -0.28}, {"member": "Ru(EtCp)(dmpd) [(2,4-dimethylpentadienyl)(ethylcyclopentadienyl)ruthenium]", "note": "The bound molecule comes within 2.6 Å of its periodic image, so its energy includes that contact.", "r²SCAN+rVV10": -0.63, "rev-vdW-DF2": -0.63, "optB88-vdW": -0.86, "HSE06-D3(BJ)": -0.79, "ωB97M-V": -0.78}, {"member": "Ru(PhEt)(Et-chd) [(1-ethyl-1,4-cyclohexadiene)(ethylbenzene)ruthenium]", "r²SCAN+rVV10": -0.64, "rev-vdW-DF2": -0.62, "optB88-vdW": -0.86, "HSE06-D3(BJ)": -0.78}, {"member": "Ru(acac)₂(CO)₂ [bis(acetylacetonato)dicarbonylruthenium]", "note": "Its cell is the wider one. D3's coefficients for Ru switch near these structures, by a step of about 0.11 eV for each such atom, so HSE06-D3(BJ)'s values are less sure.", "r²SCAN+rVV10": -0.58, "rev-vdW-DF2": -0.54, "optB88-vdW": -0.78, "HSE06-D3(BJ)": -0.7, "ωB97M-V": -0.69}, {"member": "Ru(chd)(CO)₃ [tricarbonyl(1,3-cyclohexadiene)ruthenium]", "r²SCAN+rVV10": -0.48, "rev-vdW-DF2": -0.46, "optB88-vdW": -0.65, "HSE06-D3(BJ)": -0.6, "ωB97M-V": -0.58}, {"member": "Ru(dmpd)₂ [bis(2,4-dimethylpentadienyl)ruthenium]", "note": "The bound molecule comes within 2.9 Å of its periodic image, so its energy includes that contact.", "r²SCAN+rVV10": -0.58, "rev-vdW-DF2": -0.58, "optB88-vdW": -0.8, "HSE06-D3(BJ)": -0.72, "ωB97M-V": -0.72}, {"member": "RuCpEt(CO)₂ [dicarbonyl(cyclopentadienyl)(ethyl)ruthenium]", "note": "D3's coefficients for Ru switch near these structures, by a step of about 0.12 eV for each such atom, so HSE06-D3(BJ)'s values are less sure.", "r²SCAN+rVV10": -0.51, "rev-vdW-DF2": -0.48, "optB88-vdW": -0.68, "HSE06-D3(BJ)": -0.63, "ωB97M-V": -0.62}, {"member": "RuCp₂ [bis(cyclopentadienyl)ruthenium]", "r²SCAN+rVV10": -0.56, "rev-vdW-DF2": -0.53, "optB88-vdW": -0.69, "HSE06-D3(BJ)": -0.68, "ωB97M-V": -0.67}, {"member": "RuO₄ [ruthenium tetroxide]", "note": "The search for poses also met a reacted state (RuO₄ → Ru* + O* + O* + O* + O(H)*, with what it took from the face in brackets) at about -8.9 eV in r²SCAN+rVV10, below the bound molecule and every product on the surface that is given. No path to it is given, so the molecule may be held more firmly than these values and rates suggest. One of its paths starts from a minimum at about -4.6 eV in r²SCAN+rVV10, which lies below the bound molecule but wasn't counted as whole. A molecule that settles there is held more firmly, and may face higher barriers, than is given. D3's coefficients for Ru switch near these structures, by a step of about 0.08 eV for each such atom, so HSE06-D3(BJ)'s values are less sure.", "r²SCAN+rVV10": -0.47, "rev-vdW-DF2": -0.43, "optB88-vdW": -0.55, "HSE06-D3(BJ)": -0.5}, {"member": "SiCl₄ [silicon tetrachloride]", "r²SCAN+rVV10": -0.3, "rev-vdW-DF2": -0.3, "optB88-vdW": -0.43, "HSE06-D3(BJ)": -0.46, "ωB97M-V": -0.4}, {"member": "SiHCl₃ [trichlorosilane]", "r²SCAN+rVV10": -0.3, "rev-vdW-DF2": -0.31, "optB88-vdW": -0.42, "HSE06-D3(BJ)": -0.46, "ωB97M-V": -0.38}, {"member": "SiH₂I₂ [diiodosilane]", "r²SCAN+rVV10": -0.37, "rev-vdW-DF2": -0.38, "optB88-vdW": -0.51, "HSE06-D3(BJ)": -0.62, "ωB97M-V": -0.5}, {"member": "SiH₃(NSi₂H₆) [trisilylamine]", "r²SCAN+rVV10": -0.42, "rev-vdW-DF2": -0.44, "optB88-vdW": -0.58, "HSE06-D3(BJ)": -0.64, "ωB97M-V": -0.58}, {"member": "SiH₃Cl [chlorosilane]", "r²SCAN+rVV10": -0.26, "rev-vdW-DF2": -0.26, "optB88-vdW": -0.34, "HSE06-D3(BJ)": -0.39, "ωB97M-V": -0.34}, {"member": "SiH₃Me [methylsilane]", "r²SCAN+rVV10": -0.24, "rev-vdW-DF2": -0.25, "optB88-vdW": -0.33, "HSE06-D3(BJ)": -0.36, "ωB97M-V": -0.33}, {"member": "SiH₄ [silane]", "r²SCAN+rVV10": -0.19, "rev-vdW-DF2": -0.2, "optB88-vdW": -0.27, "HSE06-D3(BJ)": -0.29, "ωB97M-V": -0.26}, {"member": "Si₂Cl₆ [hexachlorodisilane]", "r²SCAN+rVV10": -0.46, "rev-vdW-DF2": -0.46, "optB88-vdW": -0.65, "HSE06-D3(BJ)": -0.7, "ωB97M-V": -0.64}, {"member": "Si₂H₆ [disilane]", "r²SCAN+rVV10": -0.34, "rev-vdW-DF2": -0.36, "optB88-vdW": -0.46, "HSE06-D3(BJ)": -0.53, "ωB97M-V": -0.5}, {"member": "Si₃H₈ [trisilane]", "r²SCAN+rVV10": -0.43, "rev-vdW-DF2": -0.45, "optB88-vdW": -0.59, "HSE06-D3(BJ)": -0.67, "ωB97M-V": -0.62}, {"member": "SnCl₄ [tin tetrachloride]", "r²SCAN+rVV10": -0.38, "rev-vdW-DF2": -0.36, "optB88-vdW": -0.5, "HSE06-D3(BJ)": -0.57, "ωB97M-V": -0.51}, {"member": "TiBr₄ [titanium tetrabromide]", "r²SCAN+rVV10": -0.38, "rev-vdW-DF2": -0.38, "optB88-vdW": -0.53, "HSE06-D3(BJ)": -0.65}, {"member": "TiI₄ [titanium tetraiodide]", "r²SCAN+rVV10": -0.45, "rev-vdW-DF2": -0.46, "optB88-vdW": -0.62, "HSE06-D3(BJ)": -0.81}]}, {"quantity": "the energy of the fastest reaction's top, from the reactants, in eV"}, {"quantity": "the fastest reaction's barrier from the bound molecule, in eV"}, {"quantity": "the fastest reaction's effective free-energy barrier G at 250 °C and 10 Pa, in eV, such that its rate for a site is (kT/h) exp(−G/kT)"}]}